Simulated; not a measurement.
{"formula": "Fr2Mg3H8", "space_group": "C2/m", "property": "relaxed structure and formation energy", "method": {"name": "r²SCAN", "program": "dft", "known_error": "On compounds other than oxides and halides in our tests, it missed measured formation enthalpies by 0.06 eV per atom and volumes by 1.6% on average."}, "notes": ["The values with spin–orbit coupling rest on a further run, with no atom moved. All the others leave it out.", "The hull is built from a list of measured and predicted phases of these elements, in the same method. Most of those were relaxed by a learned potential and then loosely by DFT, which in a few left the potential's cell as it was.", "The formation energy leaves out zero-point energy, which matters with so much hydrogen.", "A label such as Mg1 counts that element's sites, in the structure's order.", "The formation energy is relative to bcc Fr (a calculated form, as the solid has never been made), hcp Mg and H₂ molecules.", "Our list of phases has no other structure of this formula, so none was compared.", "Nearly all the compounds of Fr from which the hull is built are copies of like elements' compounds, so a missing competing phase is likelier than usual.", "Francium has no stable isotope, so this crystal is radioactive.", "The gap in r²SCAN is typically 20 to 30% too narrow, by our tests."], "values": {"formation_energy_eV_per_atom": -0.256, "energy_above_hull_meV_per_atom": 38, "band_gap_eV": 2.84, "gap_is_direct": false, "least_direct_gap_eV": 3.14, "density_g_per_cm3": 3.87, "volume_Å3_per_atom": 17.39, "magnetic_order": "none", "formation_energy_with_spin_orbit_eV_per_atom": -0.259, "band_gap_with_spin_orbit_eV": 2.83, "least_direct_gap_with_spin_orbit_eV": 3.09, "dimensions_of_bonding": 3, "is_polar": false, "nearest_neighbours_Å": {"Mg–H": 1.92, "Fr–H": 2.86}, "neighbours": {"Fr": "7 H at 2.86 to 3.47 Å", "Mg1": "6 H (4 at 1.93 and 2 at 2.06 Å) [MgH₆ octahedron, angles 78 to 102°]", "Mg2": "6 H (2 at 1.92, 2 at 1.99 and 2 at 2.13 Å) [MgH₆ octahedron, uneven bonds, angles 77 to 105°]", "H1": "3 Mg (1 at 2.06 and 2 at 2.13 Å) and 1 Fr at 3.02 Å", "H2": "2 Mg at 1.99 Å (101° apart) and 2 Fr at 2.89 and 3.47 Å", "H3": "2 Mg at 1.92 and 1.93 Å (108° apart) and 2 Fr at 2.86 and 3.36 Å"}, "shortest_distances_of_other_pairs_Å": {"Mg–Mg": 3.08, "Fr–Fr": 3.96}, "lowest_mixture_of_other_formulas": [{"formula": "FrMgH3", "space_group": "Pmmn", "share_of_atoms": 0.769, "formation_energy_eV_per_atom": -0.303, "structure_is_by_analogy": true}, {"formula": "MgH2", "space_group": "P4_2/mnm", "share_of_atoms": 0.231, "formation_energy_eV_per_atom": -0.265, "structure_is_from": "the Materials Project"}], "energy_above_that_mixture_meV_per_atom": 38}, "structure": {"cell": {"a": 14.236, "b": 6.315, "c": 5.327, "beta": 109.19}, "sites": [["Fr", "4i", 0.2819, 0, 0.8193], ["Mg", "2a", 0, 0, 0], ["Mg", "4h", 0, 0.2565, 0.5], ["H", "4i", 0.0779, 0, 0.4007], ["H", "4i", 0.4105, 0, 0.4967], ["H", "8j", 0.0718, 0.2088, 0.8703]], "relaxed_in": "r²SCAN", "before_relaxation": {"source": "a guess, made by putting other elements into another crystal's structure, with its cell estimated from like compounds, by learned potentials and a fit to DFT's volumes", "space_group": "C2/m", "cell": {"a": 13.839, "b": 6.35, "c": 5.34, "beta": 108.97}, "sites": [["Fr", "4i", 0.2783, 0, 0.8308], ["Mg", "2a", 0, 0, 0], ["Mg", "4h", 0, 0.257, 0.5], ["H", "4i", 0.0821, 0, 0.4015], ["H", "4i", 0.4067, 0, 0.5033], ["H", "8j", 0.0745, 0.2095, 0.8699]]}}, "notes_on_the_results": {"notes": ["DFT reaches this structure both by itself and after a learned potential has taken the relaxation's first steps. No distortion of lower symmetry was looked for, except any that an order of spins or orbitals brings, so the crystal may be unstable against one.", "Through its 6 H, each Mg shares edges with 4 Mg. That count leaves out Fr.", "The relaxed crystal is itself among the listed phases, one built by analogy with a form of Cs₂Mg₃H₈.", "No moments survive from a start with parallel spins.", "The band gap is indirect, from the zone-boundary point k = (0.5, 0.5, −0.5) to Γ. The least direct gap lies at Γ. Here k is in the reciprocal axes of the conventional cell."]}, "run_times": {"relaxation_and_ground_state": ["The learned potential PET-MAD, first guess at the structure, which DFT may not use (13 atoms): 8 s on 4 vCPUs (AMD EPYC).", "r²SCAN single point, 4 runs (13 atoms): from 11 s (160 k-points) to 53 s (48 k-points, spin-polarised) on 4 vCPUs, summing to 2.1 min.", "r²SCAN relaxation (13 atoms, 48 k-points, 7 steps): 24 s on 16 vCPUs (Intel Xeon).", "r²SCAN relaxation (13 atoms, 30 k-points, 4 steps): 26 s on 4 vCPUs (Intel Xeon).", "r²SCAN single point with band energies (13 atoms, 48 k-points, bands at 105 k-points): 8 s on 16 vCPUs (Intel Xeon).", "r²SCAN single point with band energies, 2 runs (13 atoms, 48 k-points): 15 s (bands at 15 k-points) and 16 s (bands at 27 k-points) on 4 vCPUs (Intel Xeon).", "r²SCAN+SOC single point with band energies (13 atoms, 30 k-points, bands at 12 k-points): 17 s on 16 vCPUs (Intel Xeon).", "Together these used 26 vCPU-minutes."]}}